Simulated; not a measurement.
{"material": "amorphous Zr₀.₇Ti₀.₃O₁.₂₂N₀.₅₂ on monolayer WSe₂", "family": "amorphous insulators on monolayer channels", "design": {"channel": "WSe2", "host": "Zr", "guest": "Ti", "share": 0.3, "nitrogen": 0.3}, "what": "one periodic stack of amorphous Zr₀.₇Ti₀.₃O₁.₂₂N₀.₅₂ and monolayer WSe₂, with two interfaces", "formula": "Ti13W12Zr31H8N24O56Se24", "method": "A stack is periodic, with one perfect trigonal prismatic sheet of 12 formula units between the two faces of a film of the insulator. The film was melted and quenched alone by the learned potential PET-MAD, with every mass set to 25 u, and four hydrogens on each face, which extra anions balance (two H₂O in an oxide). Restraints kept it within 21 Å, the anions apart, and each hydrogen on an anion near its face. That potential, with D3's dispersion, laid the sheet on the film and set the stack's height. Then r²SCAN+rVV10 relaxed its atoms for up to about eight steps at Γ, and r²SCAN at one other k-point lined up the sheet and the film's middle by the potentials at their atoms. The insulator's edges are medians over 6 cells of the glass alone, which PET-MAD quenched and r²SCAN relaxed. They are from PBE0 with 1/ε∞ of exact exchange, in one snapshot of PET-MAD's zero-point and 300 K vibrations. The sheet is cut from the 2H crystal, as r²SCAN+rVV10 relaxes that. Its edges are the free sheet's in HSE06, each moved as spin–orbit coupling moves r²SCAN's. The code is our DFT code, but for the crystal, the spin–orbit shifts and the glass's ε∞, which are VASP's.", "check_against_measurements": {"summary": "This method failed its check, against 20 barriers for holes by photoemission on MoS₂ and WS₂ of one or more layers. A change of insulator was 1.31 eV off (root mean square), where 0.5 was allowed and predicting no change gives 1.28. The values were 1.0 eV off, and the worst, one each of TiO₂ and ZnO, 2.5 eV. Three changes of channel on silica were 0.95 eV off, against 0.57. Six conduction edges by internal photoemission were from 0.4 eV too low to 1.4 eV too high. These figures are from before hydrogen was tethered to the anions in the melt. The channel's gap, which the barrier for electrons subtracts, is unchecked, as are the density, the permittivity and the bonds.", "properties": {}}, "caveats": ["The barriers rest on the dipoles of the film's faces, which the potential and the assumed amount of hydrogen set, and the standard errors leave that out. The potential feels no long-range field, and nothing keeps a film unpolarised. So a stack's barriers are for the film's middle, between faces whose own can differ by 2 eV. An insulator that is grown on a sheet may meet it quite differently, and its screening of the sheet's gap isn't included.", "A stack has a gap if r²SCAN gives it over 0.3 eV at its one k-point. The others are averaged in, and the mean is unsound if they are the majority.", "By our own rule, a cell is partly crystallised if its cations' strongest Bragg peak is over half a perfect crystal's. Glassy ones have 0.15 to 0.4 of it, and some lie between.", "The hybrid's gaps of these glasses can miss those of real films by about 2 eV either way. Silica's is 9.9 eV against a measured 8.9 (Afanas'ev and Stesmans, 2000).", "The quick quench leaves defects in some films, such as molecules of water, or silicon with under four anions."], "this_stack": {"electron_barrier_ev": 0.776, "hole_barrier_ev": 1.178, "r2scan_gap_at_one_k_point_ev": 2.001}, "mean_of_all_stacks": {"electron_barrier_ev": 0.474, "hole_barrier_ev": 1.478, "percent_with_a_gap": 100.0}, "partly_crystallised": false, "strongest_bragg_peak_of_the_cations": 0.195, "closest_pair_across_without_hydrogen": {"atoms": "Se–O", "angstrom": 3.09}, "hydrogens_on_no_anion": 0, "oxygens_with_two_or_more_hydrogens": 0, "quench_ps": 14.4, "structure_from_learned_potential": {"lattice_angstrom": [[11.424, 0.0, 0.0], [-5.712, 9.894, 0.0], [0.0, 0.0, 23.765]], "sites_fractional": [["W", 0.1163, 0.6278, 0.0542], ["Se", 0.7817, 0.2949, 0.9844], ["Se", 0.7822, 0.2942, 0.1242], ["W", 0.2804, 0.9595, 0.0545], ["Se", 0.949, 0.628, 0.9852], ["Se", 0.9493, 0.6284, 0.124], ["W", 0.1146, 0.1285, 0.0535], ["Se", 0.7826, 0.7941, 0.9844], ["Se", 0.7814, 0.7945, 0.1242], ["W", 0.2818, 0.4629, 0.0535], ["Se", 0.9482, 0.1283, 0.9836], ["Se", 0.9486, 0.1276, 0.1235], ["W", 0.4487, 0.7945, 0.0541], ["Se", 0.1152, 0.4617, 0.9836], ["Se", 0.1154, 0.4614, 0.1244], ["W", 0.446, 0.2933, 0.0536], ["Se", 0.115, 0.9612, 0.9845], ["Se", 0.1149, 0.9625, 0.1242], ["W", 0.6144, 0.6287, 0.0542], ["Se", 0.2814, 0.2954, 0.9834], ["Se", 0.2803, 0.2956, 0.1229], ["W", 0.782, 0.9612, 0.0539], ["Se", 0.4492, 0.6289, 0.9836], ["Se", 0.4484, 0.6286, 0.1241], ["W", 0.6156, 0.1279, 0.0543], ["Se", 0.2822, 0.7944, 0.9841], ["Se", 0.2822, 0.7943, 0.1244], ["W", 0.7817, 0.4607, 0.0547], ["Se", 0.4469, 0.1254, 0.985], ["Se", 0.4468, 0.1268, 0.1234], ["W", 0.9486, 0.7951, 0.0546], ["Se", 0.6138, 0.4601, 0.985], ["Se", 0.612, 0.46, 0.1233], ["W", 0.9492, 0.2951, 0.054], ["Se", 0.6155, 0.962, 0.9841], ["Se", 0.6157, 0.9613, 0.124], ["N", 0.8425, 0.6798, 0.4851], ["O", 0.8056, 0.4023, 0.5502], ["O", 0.4603, 0.8459, 0.6923], ["N", 0.3038, 0.3439, 0.5783], ["O", 0.1263, 0.5223, 0.3579], ["Zr", 0.2271, 0.3952, 0.5044], ["Zr", 0.5509, 0.4501, 0.4114], ["Zr", 0.8667, 0.6006, 0.3112], ["Zr", 0.7713, 0.3229, 0.3758], ["Zr", 0.0705, 0.4641, 0.6348], ["Zr", 0.0553, 0.858, 0.5026], ["O", 0.5774, 0.0235, 0.8101], ["O", 0.2444, 0.8712, 0.5191], ["Ti", 0.5018, 0.6777, 0.4723], ["O", 0.8184, 0.7416, 0.3359], ["O", 0.9374, 0.8113, 0.5818], ["Zr", 0.735, 0.715, 0.5532], ["O", 0.7148, 0.0378, 0.7031], ["N", 0.1687, 0.594, 0.7019], ["O", 0.1679, 0.5118, 0.5536], ["O", 0.2511, 0.9635, 0.8573], ["Zr", 0.7035, 0.3955, 0.6297], ["N", 0.2781, 0.0771, 0.3457], ["Ti", 0.9636, 0.7199, 0.6413], ["Zr", 0.2862, 0.5389, 0.7569], ["Zr", 0.0733, 0.1821, 0.7264], ["Zr", 0.3737, 0.0641, 0.5469], ["Zr", 0.5445, 0.4002, 0.2715], ["Zr", 0.2615, 0.8054, 0.6748], ["N", 0.5138, 0.3836, 0.6693], ["O", 0.4515, 0.1166, 0.4661], ["O", 0.7641, 0.1062, 0.4857], ["N", 0.6028, 0.6513, 0.4043], ["Zr", 0.1248, 0.8969, 0.7799], ["O", 0.3131, 0.5712, 0.449], ["O", 0.7222, 0.9166, 0.2873], ["Ti", 0.0978, 0.9217, 0.3415], ["O", 0.8581, 0.3442, 0.4523], ["O", 0.4831, 0.8255, 0.4857], ["Ti", 0.0067, 0.3499, 0.3124], ["N", 0.0574, 0.8536, 0.4128], ["O", 0.4174, 0.6582, 0.328], ["Zr", 0.112, 0.1511, 0.5955], ["O", 0.0443, 0.2217, 0.5295], ["O", 0.5625, 0.2482, 0.8729], ["O", 0.6648, 0.4328, 0.3392], ["O", 0.3108, 0.8367, 0.3884], ["N", 0.7332, 0.8105, 0.7407], ["Ti", 0.7888, 0.2391, 0.7201], ["O", 0.0702, 0.0317, 0.7695], ["N", 0.6791, 0.8372, 0.8504], ["O", 0.7022, 0.8201, 0.4892], ["O", 0.6898, 0.7342, 0.637], ["O", 0.243, 0.1667, 0.6649], ["N", 0.9018, 0.2231, 0.363], ["Zr", 0.484, 0.7098, 0.6185], ["O", 0.8334, 0.9793, 0.3911], ["O", 0.7685, 0.5712, 0.8679], ["Ti", 0.8766, 0.5311, 0.4776], ["O", 0.522, 0.2685, 0.5593], ["N", 0.0638, 0.6439, 0.481], ["O", 0.7615, 0.5218, 0.2364], ["Ti", 0.2252, 0.2016, 0.3173], ["O", 0.1717, 0.3421, 0.3109], ["O", 0.6669, 0.5228, 0.5713], ["O", 0.0662, 0.7459, 0.3127], ["Ti", 0.8753, 0.0538, 0.3182], ["N", 0.43, 0.5722, 0.6812], ["O", 0.4916, 0.245, 0.7727], ["Zr", 0.6301, 0.5893, 0.7004], ["O", 0.1824, 0.0482, 0.5473], ["O", 0.021, 0.6888, 0.7869], ["Zr", 0.1224, 0.6875, 0.3955], ["N", 0.3236, 0.9793, 0.7479], ["Zr", 0.5924, 0.8698, 0.7757], ["N", 0.8847, 0.3813, 0.6708], ["Ti", 0.4773, 0.4142, 0.5486], ["O", 0.4287, 0.7012, 0.7937], ["O", 0.1242, 0.4948, 0.8075], ["N", 0.6605, 0.9147, 0.5998], ["N", 0.419, 0.4093, 0.4744], ["O", 0.5991, 0.1478, 0.365], ["N", 0.0466, 0.0528, 0.3137], ["O", 0.4062, 0.3793, 0.3468], ["O", 0.8981, 0.5553, 0.3925], ["N", 0.956, 0.0425, 0.655], ["O", 0.887, 0.4178, 0.3025], ["N", 0.6179, 0.2038, 0.6746], ["Zr", 0.6518, 0.3928, 0.8189], ["N", 0.0812, 0.6675, 0.6067], ["Zr", 0.2896, 0.4946, 0.3681], ["Zr", 0.5677, 0.0181, 0.6402], ["O", 0.1406, 0.2977, 0.4289], ["O", 0.5775, 0.586, 0.2602], ["Zr", 0.8249, 0.8045, 0.4227], ["O", 0.9296, 0.2009, 0.255], ["N", 0.5648, 0.0612, 0.5533], ["O", 0.6666, 0.3795, 0.4479], ["O", 0.6313, 0.5502, 0.7845], ["O", 0.3683, 0.0051, 0.6325], ["O", 0.7915, 0.3631, 0.7796], ["N", 0.8069, 0.5812, 0.6731], ["Zr", 0.414, 0.1641, 0.695], ["O", 0.3447, 0.7659, 0.598], ["Zr", 0.677, 0.2391, 0.5039], ["Ti", 0.6357, 0.9528, 0.5241], ["Ti", 0.3392, 0.3776, 0.6679], ["O", 0.093, 0.8309, 0.692], ["O", 0.9645, 0.9758, 0.477], ["Zr", 0.9999, 0.5186, 0.7622], ["Zr", 0.4096, 0.0354, 0.3905], ["O", 0.9696, 0.847, 0.8506], ["O", 0.334, 0.2549, 0.249], ["Ti", 0.1904, 0.6886, 0.546], ["Zr", 0.9484, 0.144, 0.45], ["Zr", 0.4451, 0.0787, 0.8217], ["O", 0.5856, 0.2643, 0.2363], ["Zr", 0.613, 0.7241, 0.3164], ["O", 0.1193, 0.3197, 0.6489], ["O", 0.9371, 0.2361, 0.75], ["Ti", 0.7804, 0.9254, 0.669], ["N", 0.2619, 0.3497, 0.743], ["Zr", 0.7706, 0.7474, 0.8181], ["N", 0.5042, 0.6185, 0.5466], ["H", 0.3155, 0.1945, 0.2177], ["H", 0.7754, 0.4492, 0.2234], ["H", 0.5358, 0.1677, 0.2403], ["H", 0.8555, 0.1923, 0.2323], ["H", 0.2107, 0.9692, 0.8922], ["H", 0.653, 0.8542, 0.889], ["H", 0.9768, 0.7793, 0.8721], ["H", 0.8177, 0.577, 0.9018]]}, "structure_after_r2scan": {"lattice_angstrom": [[11.424, 0.0, 0.0], [-5.712, 9.894, 0.0], [0.0, 0.0, 23.765]], "sites_fractional": [["W", 0.0925, 0.595, 0.055], ["Se", 0.7565, 0.262, 0.9851], ["Se", 0.7581, 0.2615, 0.1262], ["W", 0.2566, 0.927, 0.0557], ["Se", 0.9242, 0.5945, 0.9865], ["Se", 0.9263, 0.5958, 0.125], ["W", 0.0895, 0.0951, 0.0544], ["Se", 0.7571, 0.7613, 0.9851], ["Se", 0.7567, 0.7617, 0.1262], ["W", 0.257, 0.4289, 0.0543], ["Se", 0.9226, 0.0947, 0.9842], ["Se", 0.9235, 0.0943, 0.125], ["W", 0.4235, 0.7617, 0.0552], ["Se", 0.09, 0.4279, 0.9842], ["Se", 0.091, 0.4279, 0.1254], ["W", 0.422, 0.2607, 0.055], ["Se", 0.0906, 0.9279, 0.9854], ["Se", 0.0902, 0.9293, 0.1257], ["W", 0.5901, 0.5958, 0.0555], ["Se", 0.2568, 0.2615, 0.984], ["Se", 0.2545, 0.2617, 0.1242], ["W", 0.7571, 0.9279, 0.0551], ["Se", 0.4246, 0.5962, 0.9844], ["Se", 0.4227, 0.5948, 0.1255], ["W", 0.5909, 0.0957, 0.0558], ["Se", 0.2577, 0.7619, 0.9845], ["Se", 0.2573, 0.7609, 0.126], ["W", 0.7559, 0.4272, 0.0561], ["Se", 0.4232, 0.0936, 0.9856], ["Se", 0.4223, 0.0942, 0.1257], ["W", 0.9232, 0.7621, 0.0557], ["Se", 0.5893, 0.428, 0.9856], ["Se", 0.5872, 0.4279, 0.1253], ["W", 0.9236, 0.2616, 0.055], ["Se", 0.5902, 0.9292, 0.9853], ["Se", 0.5907, 0.9281, 0.1257], ["N", 0.8491, 0.6892, 0.4847], ["O", 0.8126, 0.4125, 0.5501], ["O", 0.4671, 0.8529, 0.6912], ["N", 0.3118, 0.355, 0.579], ["O", 0.1335, 0.5335, 0.3562], ["Zr", 0.2391, 0.4072, 0.5033], ["Zr", 0.557, 0.4591, 0.4114], ["Zr", 0.8717, 0.6115, 0.3105], ["Zr", 0.7783, 0.334, 0.3749], ["Zr", 0.0765, 0.471, 0.6337], ["Zr", 0.0635, 0.8712, 0.503], ["O", 0.5863, 0.0342, 0.8082], ["O", 0.2517, 0.8807, 0.5181], ["Ti", 0.5135, 0.6961, 0.4708], ["O", 0.8232, 0.751, 0.3355], ["O", 0.9446, 0.8227, 0.5814], ["Zr", 0.7417, 0.7228, 0.5527], ["O", 0.7221, 0.0449, 0.7024], ["N", 0.1743, 0.6017, 0.7008], ["O", 0.179, 0.5233, 0.5535], ["O", 0.2557, 0.9675, 0.856], ["Zr", 0.711, 0.4034, 0.6295], ["N", 0.286, 0.0888, 0.3464], ["Ti", 0.9703, 0.7304, 0.6409], ["Zr", 0.2908, 0.5492, 0.7576], ["Zr", 0.0803, 0.1912, 0.7262], ["Zr", 0.3824, 0.0728, 0.5466], ["Zr", 0.5488, 0.4085, 0.2709], ["Zr", 0.2683, 0.8165, 0.6752], ["N", 0.5207, 0.3922, 0.6696], ["O", 0.4632, 0.1269, 0.4662], ["O", 0.7779, 0.1196, 0.4871], ["N", 0.6095, 0.6618, 0.4041], ["Zr", 0.1279, 0.9041, 0.7797], ["O", 0.3252, 0.5815, 0.4474], ["O", 0.7314, 0.929, 0.2876], ["Ti", 0.1071, 0.9321, 0.3412], ["O", 0.8648, 0.3545, 0.4514], ["O", 0.4961, 0.8439, 0.4829], ["Ti", 0.0125, 0.3595, 0.3112], ["N", 0.0631, 0.8632, 0.4123], ["O", 0.4256, 0.6701, 0.3262], ["Zr", 0.1202, 0.1609, 0.5953], ["O", 0.0569, 0.2344, 0.5284], ["O", 0.5657, 0.2516, 0.8729], ["O", 0.6694, 0.4409, 0.3389], ["O", 0.3157, 0.8479, 0.386], ["N", 0.7404, 0.8185, 0.7402], ["Ti", 0.794, 0.2464, 0.7211], ["O", 0.0771, 0.0415, 0.7699], ["N", 0.6841, 0.8439, 0.8496], ["O", 0.7122, 0.8318, 0.4893], ["O", 0.6943, 0.7416, 0.6365], ["O", 0.2487, 0.1763, 0.6652], ["N", 0.9102, 0.2344, 0.363], ["Zr", 0.4882, 0.7175, 0.6175], ["O", 0.8416, 0.9911, 0.3918], ["O", 0.7678, 0.5777, 0.8685], ["Ti", 0.8842, 0.5404, 0.4776], ["O", 0.5305, 0.2774, 0.56], ["N", 0.071, 0.6515, 0.4798], ["O", 0.7646, 0.5274, 0.2361], ["Ti", 0.2322, 0.2134, 0.3179], ["O", 0.1793, 0.3535, 0.3093], ["O", 0.672, 0.5311, 0.5718], ["O", 0.0712, 0.7557, 0.3115], ["Ti", 0.8831, 0.0654, 0.3188], ["N", 0.4373, 0.5813, 0.6811], ["O", 0.4947, 0.2511, 0.7731], ["Zr", 0.6375, 0.5989, 0.7002], ["O", 0.1924, 0.0591, 0.5474], ["O", 0.02, 0.6949, 0.7859], ["Zr", 0.1278, 0.6978, 0.3942], ["N", 0.3285, 0.9843, 0.7466], ["Zr", 0.5984, 0.8786, 0.7747], ["N", 0.8911, 0.3896, 0.6716], ["Ti", 0.4841, 0.4205, 0.5488], ["O", 0.4329, 0.7127, 0.7941], ["O", 0.1289, 0.5055, 0.8066], ["N", 0.6675, 0.9223, 0.5995], ["N", 0.424, 0.4068, 0.4749], ["O", 0.6072, 0.158, 0.3641], ["N", 0.0544, 0.063, 0.3146], ["O", 0.4122, 0.3906, 0.3467], ["O", 0.9052, 0.5658, 0.3915], ["N", 0.9635, 0.0506, 0.6542], ["O", 0.8933, 0.4275, 0.3017], ["N", 0.6246, 0.2122, 0.6754], ["Zr", 0.6549, 0.3985, 0.8194], ["N", 0.0858, 0.6757, 0.6061], ["Zr", 0.2966, 0.507, 0.3665], ["Zr", 0.5748, 0.0267, 0.6402], ["O", 0.1517, 0.3098, 0.4272], ["O", 0.5845, 0.5949, 0.26], ["Zr", 0.833, 0.8149, 0.4226], ["O", 0.9371, 0.2091, 0.2546], ["N", 0.5754, 0.073, 0.5537], ["O", 0.6744, 0.3892, 0.4469], ["O", 0.635, 0.5565, 0.784], ["O", 0.3764, 0.0141, 0.6322], ["O", 0.7968, 0.3719, 0.7801], ["N", 0.8144, 0.5899, 0.6729], ["Zr", 0.4191, 0.1726, 0.6952], ["O", 0.351, 0.7773, 0.5974], ["Zr", 0.6859, 0.2494, 0.5033], ["Ti", 0.6473, 0.9662, 0.5243], ["Ti", 0.3476, 0.3894, 0.6676], ["O", 0.0981, 0.8403, 0.692], ["O", 0.9749, 0.9871, 0.477], ["Zr", 0.0029, 0.5265, 0.7605], ["Zr", 0.4186, 0.0461, 0.3906], ["O", 0.9745, 0.8523, 0.8511], ["O", 0.3386, 0.2612, 0.2489], ["Ti", 0.1965, 0.6984, 0.5457], ["Zr", 0.96, 0.156, 0.4498], ["Zr", 0.4508, 0.0846, 0.8215], ["O", 0.586, 0.2684, 0.2355], ["Zr", 0.6203, 0.7351, 0.3155], ["O", 0.1238, 0.3255, 0.6482], ["O", 0.9431, 0.2432, 0.7503], ["Ti", 0.788, 0.9339, 0.6682], ["N", 0.2673, 0.3602, 0.7423], ["Zr", 0.7755, 0.7532, 0.8182], ["N", 0.5105, 0.6285, 0.5442], ["H", 0.3317, 0.1925, 0.2233], ["H", 0.7777, 0.4535, 0.2243], ["H", 0.5466, 0.1757, 0.2474], ["H", 0.8615, 0.1956, 0.2316], ["H", 0.2132, 0.9724, 0.8903], ["H", 0.6492, 0.8574, 0.8869], ["H", 0.9832, 0.7817, 0.8696], ["H", 0.8224, 0.5845, 0.9008]]}, "definitions": "The barrier for holes is the channel's valence edge less the insulator's, and that for electrons is the insulator's conduction edge less the channel's. By our own rule, the glass's valence edge passes over one filled level for every 20 anions, which in oxides usually puts it 0.2 to 0.7 eV under the highest, and with nitrogen can put it further. Its conduction edge passes over up to as many empty levels that are spread over fewer than ten atoms.", "run_times": ["r²SCAN and HSE06 on the channel in our DFT code, 2 runs (3 to 12 atoms): 24 to 45 s each on 16 vCPUs (AMD EPYC, Intel Xeon).", "melt, quench and vibrations of the glass with PET-MAD, 6 runs (104 atoms): 1,508 to 2,267 s each on 4 vCPUs (AMD EPYC).", "r²SCAN relaxation of the glass in our DFT code, 6 runs (104 atoms): 190 to 417 s each on 16 vCPUs (AMD EPYC).", "levels of the glass in our DFT code, once with HSE06 and twice with dielectric-dependent PBE0, 6 runs (104 atoms): 248 to 750 s each on 16 vCPUs (AMD EPYC).", "melt and quench of the film with PET-MAD, 16 runs (132 atoms): 937 to 2,242 s each on 4 vCPUs (AMD EPYC, Intel Xeon).", "relaxation of the sheet on the film with PET-MAD and D3, 16 runs (168 atoms): 488 to 747 s each on 4 vCPUs (AMD EPYC).", "r²SCAN+rVV10 relaxation of the stack in our DFT code, 16 runs (168 atoms): 100 to 163 s each on 16 vCPUs (AMD EPYC)."]}